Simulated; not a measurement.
{"formula": "Na3CrV3S8", "space_group": "R3m", "property": "orbital make-up of the electronic states", "method": {"name": "r²SCAN, with Löwdin's projections of the states", "program": "our DFT code", "known_error": "In our tests on 61 crystals, our DFT code and VASP agreed within 0.05 eV on a centre and 1 point on a share nine times in ten, but another choice of orbitals often changes a share by 10 to 60% of itself, and typically moves a centre by 0.1 eV, or by 0.3 for an early metal's d and 0.7 for a metal's p."}, "notes": ["Our DFT code projects the states on free atoms' orbitals, made orthogonal by Löwdin's method, and our own script averages over energy, so counts and shares are approximate.", "A shell's centre is the mean energy of the middle 80% of its filled states, over all its element's atoms, and its marks are the means around their 10% and 90% points. Its count includes its share of the bonds, so a formally empty shell has one too.", "Energies are from the Fermi level, and states are counted down to −17 eV. A shell may have gaps between its marks, so its centre is a mean and needn't be a level. Weight in a distant band can pull a mark far out, and the centre too.", "Densities of states are of both spins, and are converged to about 5%, except beside narrow peaks and in dips. Those at the Fermi level are averaged over about 0.1 eV, so beside a steep edge they take in its tail.", "The rest of the states lies in shells that aren't named, such as most elements' outer s, or in no orbital, as between the atoms. Most metals' empty p shells aren't projected on, so their neighbours' counts and shares take in part of that weight.", "The remaining notes are on the crystal's structure and ground state.", "Without a U, r²SCAN can turn an insulating sulfide or selenide with moments into a metal, as r²SCAN did GaV₄S₈ in our tests, though most such metals had no gap in HSE06 either.", "r²SCAN can give a metal moments that are too large, or that the real one lacks, and can choose the wrong order."], "caution": "The crystal's structure or ground state is in some doubt; see the notes after the results.", "structure": {"cell": {"a": 6.979, "c": 19.897}, "sites": [["Na", "9b", 0.1595, 0.8405, 0], ["Cr", "3a", 0, 0, 0.1691], ["V", "9b", 0.1541, 0.8459, 0.5003], ["S", "3a", 0, 0, 0.4258], ["S", "3a", 0, 0, 0.896], ["S", "9b", 0.1674, 0.8326, 0.237], ["S", "9b", 0.1671, 0.8329, 0.7698]], "relaxed_in": "r²SCAN", "starting_structure": "a calculated one from the Alexandria database"}, "values": {"filled_shells": {"Cr 3d": {"electrons_per_atom": 4.7, "centre_eV": -2.26, "lower_mark_eV": -5.6, "upper_mark_eV": -0.7}, "V 3d": {"electrons_per_atom": 3.6, "centre_eV": -2.31, "lower_mark_eV": -5.8, "upper_mark_eV": -0.4}, "S 3p": {"electrons_per_atom": 4.8, "centre_eV": -3.24, "lower_mark_eV": -5.0, "upper_mark_eV": -1.4}}, "states_at_the_fermi_level_per_eV_per_atom": 0.24, "mean_states_per_eV_per_atom_in_ranges_from_the_fermi_level": {"−1.5 to 0 eV": 0.49, "−0.3 to 0 eV": 0.2, "0 to 0.3 eV": 0.32, "0 to 1.5 eV": 0.28}, "shares_at_the_fermi_level_percent": {"V 3d": 69, "S 3p": 26, "Cr 3d": 2, "the rest": 3}, "states_at_the_fermi_level_per_eV_per_atom_of_its_element": {"Cr 3d": 0.069, "V 3d": 0.82, "S 3p": 0.11}}, "ground_state": {"method": "r²SCAN", "program": "our DFT code", "energy_above_hull_meV_per_atom": 12, "magnetic_order": "ferromagnetic", "kind_of_order_is_decided_in_this_method": false}, "notes_on_the_results": {"notes": ["Within 1.5 eV of the Fermi level the density of states, per eV and atom and averaged over about 0.1 eV, is highest (0.73) at −0.60 eV. Within 1.5 eV of the Fermi level it is lowest (0.008) at +0.85 eV.", "The remaining notes are on the crystal's structure and ground state.", "The crystal's relaxation began in space group R-3m with 15 atoms in the primitive cell, and didn't keep that symmetry.", "The magnetic order is undecided, since an order that lay near or below parallel spins in rougher runs has no final run on this structure."]}, "run_times": {"this_property": ["Our DFT code, r²SCAN single point with density of states (30 atoms, 108 k-points, 726-point k-mesh for the density of states, spin-polarised): 28 min on 16 vCPUs (Intel Xeon)."]}}